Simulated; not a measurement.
{"material": "amorphous B₀.₆Zn₀.₄O₁.₃ on 4H-SiC", "family": "amorphous insulators on GaN and silicon carbide", "design": {"channel": "4H-SiC", "host": "B", "guest": "Zn", "share": 0.4, "nitrogen": 0}, "what": "one cell of amorphous B₀.₆Zn₀.₄O₁.₃", "formula": "Zn24B36O78", "method": "Quenched from the melt with the learned potential PET-MAD, which also gave the vibrations, and relaxed with its cell in r²SCAN (our DFT code). The gap with vibrations is from one snapshot, so its difference from the gap at rest is noisy. A gap is at Γ. It passes over one filled level for every 20 anions, and up to as many empty ones that are spread over fewer than ten atoms. The optical permittivity is from r²SCAN in VASP.", "check_against_measurements": {"summary": "Barriers for holes were compared with 18 photoemission values from three groups, mostly of simple oxides on GaN. A change of insulator within one group's values was 0.63 eV off, against 1.03 eV for predicting no change, but among the metal oxides alone it was hardly better than predicting no change. Barriers for electrons failed the same check (1.6 eV off, no better than no change), and oxynitrides, the interface's own dipole and the other properties are unchecked.", "properties": {"barrier for holes": {"bar": "missed, with an error in a change of 0.63 eV, where 0.5 was allowed and predicting no change gives 1.03", "least_change_taken_as_resolved": "0.65 eV"}}, "failed": {"barrier for electrons": "an error in a change of 1.63 eV, against a bar of 0.50 and 1.60 for predicting no change"}}, "known_limit": "Against 12 measured cases on GaN and SiC, ten of this method's conduction edges were within about 0.8 eV, as often high as low. MgO's was about 3 eV too low, and that of an oxide of Al and Ti 1.5 eV too high. So a change in the barrier for electrons between insulators was no better than predicting none.", "caveats": ["By our own rule, a cell is partly crystallised if its cations' strongest Bragg peak is over half a perfect crystal's. Glassy ones have 0.15 to 0.4 of it, and some lie between.", "The hybrid's gaps of these glasses can miss those of real films by about 2 eV either way. Silica's is 9.9 eV against a measured 8.9 (Afanas'ev and Stesmans, 2000), and MgO's barriers on GaN are 2.3 eV for holes and 0.1 for electrons, against a measured 1.2 and 2.8 (Supardan and colleagues, 2019)."], "quench_ps": 15.3, "partly_crystallised": false, "density_g_cm3": 3.135, "optical_permittivity_zz": 2.597, "gap_ev": {"r2scan": 3.893, "hse06": 5.186, "dielectric_dependent_pbe0": 7.333, "dielectric_dependent_pbe0_with_vibrations": 6.938}, "cations": {"B": {"anions_around": 3.056, "median_bond_angstrom": 1.375}, "Zn": {"anions_around": 4.125, "median_bond_angstrom": 1.977}}, "largest_force_left_ev_angstrom": 0.048, "structure_from_learned_potential": {"lattice_angstrom": [[11.926, 0.0, 0.0], [0.0, 11.926, 0.0], [0.0, 0.0, 11.926]], "sites_fractional": [["B", 0.5887, 0.8027, 0.261], ["O", 0.9929, 0.3546, 0.9075], ["O", 0.8349, 0.1845, 0.3637], ["B", 0.8655, 0.0107, 0.838], ["O", 0.7421, 0.5961, 0.581], ["O", 0.4363, 0.3999, 0.1653], ["O", 0.3554, 0.2217, 0.8725], ["O", 0.0802, 0.0916, 0.2692], ["B", 0.7798, 0.3424, 0.0861], ["B", 0.8786, 0.9158, 0.2748], ["O", 0.1035, 0.6955, 0.6918], ["O", 0.9331, 0.495, 0.7768], ["O", 0.5732, 0.4951, 0.5301], ["O", 0.3138, 0.9102, 0.3341], ["B", 0.333, 0.7562, 0.0627], ["O", 0.1294, 0.3809, 0.686], ["O", 0.3837, 0.1106, 0.0321], ["B", 0.1785, 0.0284, 0.8189], ["Zn", 0.8469, 0.0055, 0.5866], ["O", 0.9059, 0.302, 0.7366], ["O", 0.4122, 0.5704, 0.4475], ["O", 0.0334, 0.3156, 0.3542], ["B", 0.6767, 0.4987, 0.5778], ["B", 0.5624, 0.1647, 0.775], ["Zn", 0.7538, 0.2551, 0.6828], ["B", 0.4829, 0.5646, 0.5356], ["B", 0.1804, 0.3868, 0.1288], ["B", 0.0512, 0.4246, 0.9793], ["O", 0.4432, 0.7639, 0.0394], ["O", 0.8518, 0.3835, 0.1669], ["B", 0.5233, 0.0464, 0.4449], ["O", 0.3248, 0.3404, 0.7135], ["B", 0.7569, 0.1974, 0.4483], ["O", 0.8262, 0.9886, 0.2016], ["Zn", 0.9919, 0.1382, 0.3887], ["O", 0.0789, 0.531, 0.9526], ["B", 0.3718, 0.8718, 0.2374], ["O", 0.4801, 0.2233, 0.7182], ["O", 0.5454, 0.5594, 0.2185], ["B", 0.3457, 0.0561, 0.1278], ["Zn", 0.7856, 0.7309, 0.1291], ["O", 0.7545, 0.2322, 0.0866], ["B", 0.875, 0.4963, 0.1788], ["B", 0.1744, 0.6753, 0.6056], ["Zn", 0.4336, 0.6408, 0.302], ["Zn", 0.0113, 0.8538, 0.4649], ["O", 0.8388, 0.0552, 0.9375], ["O", 0.7745, 0.1525, 0.5524], ["O", 0.1963, 0.3927, 0.4324], ["O", 0.6618, 0.258, 0.4257], ["O", 0.1116, 0.6815, 0.1735], ["B", 0.23, 0.4065, 0.7303], ["B", 0.9446, 0.3844, 0.8071], ["O", 0.3787, 0.9992, 0.7069], ["O", 0.2754, 0.6207, 0.2755], ["O", 0.636, 0.7806, 0.1632], ["Zn", 0.1043, 0.3167, 0.5439], ["O", 0.6585, 0.2143, 0.8097], ["Zn", 0.08, 0.5662, 0.792], ["Zn", 0.5402, 0.6329, 0.0652], ["O", 0.8628, 0.0698, 0.7404], ["O", 0.9889, 0.9248, 0.608], ["O", 0.1346, 0.0947, 0.7376], ["B", 0.377, 0.4461, 0.0793], ["Zn", 0.2967, 0.8269, 0.8534], ["O", 0.268, 0.4144, 0.0594], ["O", 0.5772, 0.3722, 0.2944], ["O", 0.9362, 0.5352, 0.2632], ["Zn", 0.7783, 0.7282, 0.5081], ["O", 0.2932, 0.7922, 0.1692], ["Zn", 0.9879, 0.6895, 0.2775], ["B", 0.6657, 0.3593, 0.3662], ["Zn", 0.8668, 0.4899, 0.6337], ["O", 0.4062, 0.9605, 0.1601], ["Zn", 0.7723, 0.9517, 0.0516], ["Zn", 0.3358, 0.5798, 0.8897], ["O", 0.4716, 0.8046, 0.2756], ["O", 0.1313, 0.6209, 0.5101], ["O", 0.0075, 0.7516, 0.9023], ["B", 0.3351, 0.1118, 0.4267], ["O", 0.9211, 0.9518, 0.3742], ["O", 0.2576, 0.7187, 0.9842], ["O", 0.88, 0.8022, 0.2462], ["O", 0.3691, 0.7023, 0.7824], ["O", 0.4442, 0.1041, 0.386], ["O", 0.6751, 0.6092, 0.9849], ["O", 0.2452, 0.1446, 0.3711], ["O", 0.423, 0.5235, 0.0083], ["Zn", 0.095, 0.6799, 0.0173], ["O", 0.2389, 0.5066, 0.7857], ["B", 0.0136, 0.6035, 0.4965], ["B", 0.2062, 0.7107, 0.2387], ["O", 0.726, 0.4073, 0.6249], ["B", 0.3206, 0.1352, 0.939], ["B", 0.1393, 0.3574, 0.3376], ["O", 0.95, 0.6951, 0.4632], ["O", 0.2313, 0.0686, 0.9143], ["B", 0.3833, 0.2617, 0.7684], ["O", 0.1626, 0.7799, 0.3308], ["O", 0.8264, 0.5691, 0.1008], ["O", 0.2557, 0.094, 0.1765], ["O", 0.2861, 0.6969, 0.5988], ["B", 0.6694, 0.9029, 0.4286], ["B", 0.2171, 0.8693, 0.3794], ["O", 0.4689, 0.6257, 0.6327], ["B", 0.1919, 0.1078, 0.2721], ["O", 0.8438, 0.8147, 0.0047], ["O", 0.7508, 0.4314, 0.3771], ["O", 0.3169, 0.0848, 0.541], ["O", 0.9732, 0.4989, 0.5109], ["B", 0.7396, 0.5316, 0.0244], ["O", 0.631, 0.0192, 0.0352], ["O", 0.0766, 0.3791, 0.0819], ["O", 0.5049, 0.0197, 0.5558], ["B", 0.4016, 0.0375, 0.6029], ["Zn", 0.6961, 0.1433, 0.9538], ["O", 0.1712, 0.9138, 0.8094], ["O", 0.7319, 0.4156, 0.0107], ["B", 0.4543, 0.9889, 0.7956], ["O", 0.0401, 0.1675, 0.5445], ["O", 0.5496, 0.0532, 0.7996], ["Zn", 0.2558, 0.5385, 0.4147], ["O", 0.1972, 0.3679, 0.2398], ["O", 0.1675, 0.9122, 0.4721], ["Zn", 0.0396, 0.8435, 0.7401], ["Zn", 0.1324, 0.0333, 0.5776], ["Zn", 0.9939, 0.1706, 0.7097], ["B", 0.3739, 0.6763, 0.6728], ["Zn", 0.9054, 0.4094, 0.3751], ["Zn", 0.8002, 0.1454, 0.2126], ["B", 0.5228, 0.4459, 0.2258], ["O", 0.739, 0.8857, 0.5176], ["O", 0.4281, 0.9208, 0.8798], ["O", 0.6177, 0.0028, 0.397], ["O", 0.6522, 0.8103, 0.361], ["Zn", 0.5137, 0.9181, 0.024], ["O", 0.9019, 0.8972, 0.832], ["B", 0.9168, 0.8173, 0.9193]]}, "structure_after_r2scan": {"lattice_angstrom": [[12.161, 0.022, 0.004], [0.022, 11.535, -0.051], [0.004, -0.051, 12.106]], "sites_fractional": [["B", 0.586, 0.8126, 0.2528], ["O", 0.9891, 0.3341, 0.9123], ["O", 0.8385, 0.1878, 0.3608], ["B", 0.8785, 0.9966, 0.8292], ["O", 0.7712, 0.6194, 0.5958], ["O", 0.4365, 0.3899, 0.1699], ["O", 0.3357, 0.22, 0.8628], ["O", 0.1081, 0.0883, 0.2812], ["B", 0.7739, 0.3328, 0.072], ["B", 0.8832, 0.9177, 0.2617], ["O", 0.0961, 0.6789, 0.7052], ["O", 0.9279, 0.4905, 0.7959], ["O", 0.6013, 0.5422, 0.5246], ["O", 0.3192, 0.9281, 0.3373], ["B", 0.3246, 0.7593, 0.0709], ["O", 0.1188, 0.3724, 0.6866], ["O", 0.3718, 0.1112, 0.0215], ["B", 0.1792, 0.0193, 0.8032], ["Zn", 0.8414, 0.0025, 0.5803], ["O", 0.9, 0.2959, 0.7415], ["O", 0.425, 0.5745, 0.4552], ["O", 0.0355, 0.3178, 0.3507], ["B", 0.6975, 0.5291, 0.5811], ["B", 0.5535, 0.1755, 0.7737], ["Zn", 0.7504, 0.269, 0.6768], ["B", 0.4947, 0.5702, 0.5424], ["B", 0.185, 0.3646, 0.1292], ["B", 0.0459, 0.3956, 0.9932], ["O", 0.4314, 0.766, 0.0418], ["O", 0.8552, 0.3703, 0.1436], ["B", 0.534, 0.0622, 0.4424], ["O", 0.3132, 0.3568, 0.7202], ["B", 0.7645, 0.2037, 0.4471], ["O", 0.8317, 0.994, 0.1904], ["Zn", 0.996, 0.1344, 0.3812], ["O", 0.053, 0.5123, 0.9922], ["B", 0.3724, 0.8834, 0.2388], ["O", 0.4735, 0.2428, 0.7252], ["O", 0.536, 0.561, 0.219], ["B", 0.3467, 0.0693, 0.125], ["Zn", 0.7745, 0.7326, 0.1239], ["O", 0.7461, 0.2199, 0.076], ["B", 0.8722, 0.4867, 0.164], ["B", 0.1609, 0.6445, 0.6216], ["Zn", 0.4383, 0.6493, 0.313], ["Zn", 0.0271, 0.8583, 0.4466], ["O", 0.8338, 0.0459, 0.9188], ["O", 0.7851, 0.1605, 0.5504], ["O", 0.1884, 0.4078, 0.4303], ["O", 0.6709, 0.2671, 0.4298], ["O", 0.1171, 0.6797, 0.1965], ["B", 0.2083, 0.4035, 0.7441], ["B", 0.94, 0.3744, 0.8176], ["O", 0.3848, 0.9986, 0.695], ["O", 0.2803, 0.6386, 0.3024], ["O", 0.6267, 0.7863, 0.1532], ["Zn", 0.0887, 0.3381, 0.5366], ["O", 0.6559, 0.2156, 0.7969], ["Zn", 0.0577, 0.579, 0.8363], ["Zn", 0.5301, 0.6331, 0.0669], ["O", 0.8871, 0.0492, 0.7294], ["O", 0.9454, 0.8641, 0.5864], ["O", 0.1416, 0.0951, 0.7265], ["B", 0.3768, 0.4344, 0.085], ["Zn", 0.2891, 0.8151, 0.8527], ["O", 0.2716, 0.397, 0.0634], ["O", 0.5711, 0.3741, 0.3028], ["O", 0.9396, 0.5226, 0.2432], ["Zn", 0.8249, 0.7553, 0.5313], ["O", 0.2912, 0.8001, 0.1771], ["Zn", 0.978, 0.6817, 0.2716], ["B", 0.6677, 0.3649, 0.3616], ["Zn", 0.8788, 0.4972, 0.6488], ["O", 0.4032, 0.9711, 0.1584], ["Zn", 0.7746, 0.9517, 0.0434], ["Zn", 0.3149, 0.5612, 0.9068], ["O", 0.4713, 0.8156, 0.2737], ["O", 0.1191, 0.6222, 0.5168], ["O", 0.014, 0.7288, 0.9233], ["B", 0.3533, 0.1373, 0.4283], ["O", 0.933, 0.9553, 0.3566], ["O", 0.2488, 0.7173, 0.9961], ["O", 0.8775, 0.8011, 0.2338], ["O", 0.3536, 0.675, 0.7923], ["O", 0.4568, 0.1263, 0.3869], ["O", 0.6637, 0.611, 0.9883], ["O", 0.2606, 0.1684, 0.3769], ["O", 0.4172, 0.5156, 0.0147], ["Zn", 0.0974, 0.6649, 0.0453], ["O", 0.2016, 0.4889, 0.8232], ["B", 0.0102, 0.5971, 0.4886], ["B", 0.2073, 0.721, 0.2575], ["O", 0.7333, 0.4252, 0.6212], ["B", 0.3096, 0.13, 0.9292], ["B", 0.1378, 0.3656, 0.3363], ["O", 0.954, 0.683, 0.4358], ["O", 0.2285, 0.0526, 0.9023], ["B", 0.372, 0.2724, 0.7692], ["O", 0.1639, 0.8039, 0.339], ["O", 0.8125, 0.5647, 0.1001], ["O", 0.2717, 0.1264, 0.1842], ["O", 0.273, 0.6267, 0.6172], ["B", 0.6713, 0.9096, 0.417], ["B", 0.2236, 0.8924, 0.3855], ["O", 0.4624, 0.5975, 0.6491], ["B", 0.2099, 0.1238, 0.2796], ["O", 0.8462, 0.8079, 0.9995], ["O", 0.7533, 0.4354, 0.3508], ["O", 0.3356, 0.1099, 0.5414], ["O", 0.9689, 0.4899, 0.5119], ["B", 0.7284, 0.5283, 0.024], ["O", 0.6308, 0.0078, 0.0185], ["O", 0.0911, 0.3309, 0.0767], ["O", 0.5158, 0.0324, 0.5521], ["B", 0.4152, 0.0486, 0.5988], ["Zn", 0.6925, 0.1336, 0.936], ["O", 0.1698, 0.9017, 0.7866], ["O", 0.7211, 0.4103, 0.0044], ["B", 0.4477, 0.9883, 0.7906], ["O", 0.042, 0.1726, 0.5382], ["O", 0.5338, 0.0633, 0.8052], ["Zn", 0.2672, 0.5489, 0.4373], ["O", 0.1964, 0.3719, 0.2404], ["O", 0.1761, 0.9344, 0.4803], ["Zn", 0.036, 0.8406, 0.7154], ["Zn", 0.1702, 0.0764, 0.5648], ["Zn", 0.9989, 0.1723, 0.6995], ["B", 0.3632, 0.6343, 0.6883], ["Zn", 0.9035, 0.4085, 0.3654], ["Zn", 0.7992, 0.1538, 0.2109], ["B", 0.5181, 0.4438, 0.2305], ["O", 0.7372, 0.8945, 0.5052], ["O", 0.4212, 0.9124, 0.8685], ["O", 0.6224, 0.0159, 0.3902], ["O", 0.6527, 0.8194, 0.3456], ["Zn", 0.507, 0.9164, 0.0156], ["O", 0.9266, 0.8833, 0.8355], ["B", 0.9278, 0.8034, 0.925]]}, "run_times": ["r²SCAN and HSE06 on the channel's crystal in our DFT code (8 atoms): 8 s on 16 vCPUs (Intel Xeon).", "melt, quench and vibrations of the glass with PET-MAD, 6 runs (138 atoms): 1,757 to 4,021 s each on 4 vCPUs (AMD EPYC, Intel Xeon).", "r²SCAN relaxation of the glass in our DFT code, 6 runs (138 atoms): 434 to 750 s each on 16 vCPUs (Intel Xeon).", "levels of the glass in our DFT code, once with HSE06 and twice with dielectric-dependent PBE0, 6 runs (138 atoms): 511 to 1,264 s each on 16 vCPUs (Intel Xeon).", "melt and quench of the insulator on the channel with PET-MAD, 10 runs (302 atoms): 878 to 2,136 s each on 16 vCPUs (AMD EPYC, Intel Xeon).", "r²SCAN relaxation of the stack in our DFT code, 10 runs (398 atoms): 203 to 544 s each on 16 vCPUs (Intel Xeon)."]}